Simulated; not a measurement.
{"formula": "LaZn3Ga4", "space_group": "P4/mmm", "property": "relaxed structure and formation energy", "method": {"name": "r²SCAN", "program": "dft", "known_error": "On alloys and other crystals with few anions or none in our tests, it missed measured formation enthalpies by 0.05 eV per atom and volumes by 1.5% on average. Its competing phases and elements may have used any of our builds. Put on one zero, their energies agreed within 0.13 meV per atom in nine of ten, but about one magnetic run in fifty ended in another state."}, "notes": ["A learned potential took the relaxation's first steps, and DFT finished it. No distortion of lower symmetry was looked for, except any that an order of spins or orbitals brings, so the crystal may be unstable against one.", "The hull is built from a list of measured and predicted phases of these elements, in the same method. Most of those were relaxed by a learned potential and then loosely by DFT, which in a few left the potential's cell as it was.", "The states at the Fermi level are averaged over about 0.1 eV.", "A label such as Zn1 counts that element's sites, in the structure's order.", "The formation energy is relative to double hcp La, hcp Zn and α-Ga.", "Our list of phases has no other structure of this formula, so none was compared."], "values": {"formation_energy_eV_per_atom": -0.36, "energy_above_hull_meV_per_atom": 22, "cohesive_energy_eV_per_atom": 2.82, "band_gap_eV": 0.0, "states_at_fermi_level_per_eV_per_atom": 0.18, "unenhanced_sommerfeld_coefficient_mJ_per_K2_per_mol_of_atoms": 0.41, "density_g_per_cm3": 6.8, "volume_Å3_per_atom": 18.74, "magnetic_order": "none", "dimensions_of_bonding": 3, "is_polar": false, "nearest_neighbours_Å": {"Zn–Zn": 2.41, "Zn–Ga": 2.57, "La–Zn": 3.32}, "neighbours": {"La": "8 Zn at 3.32 Å and 8 Ga at 3.35 Å", "Zn1": "8 Ga at 2.58 Å [cube]", "Zn2": "1 Zn at 2.41 Å, 4 Ga at 2.57 Å and 4 La at 3.32 Å", "Ga": "4 Zn (2 at 2.57 and 2 at 2.58 Å), 5 Ga (1 at 2.73 and 4 at 3.10 Å) and 2 La at 3.35 Å"}, "lowest_mixture_of_other_formulas": [{"formula": "LaGa6", "space_group": "C2/m", "share_of_atoms": 0.477, "formation_energy_eV_per_atom": -0.419, "structure_is_from": "our own calculations"}, {"formula": "LaZn13", "space_group": "Fm-3c", "share_of_atoms": 0.371, "formation_energy_eV_per_atom": -0.249, "structure_is_from": "the Materials Project"}, {"formula": "LaZnGa3", "space_group": "I4mm", "share_of_atoms": 0.151, "formation_energy_eV_per_atom": -0.589, "structure_is_from": "Alexandria"}], "energy_above_that_mixture_meV_per_atom": 22}, "structure": {"cell": {"a": 4.38, "c": 7.814}, "sites": [["La", "1a", 0, 0, 0], ["Zn", "1b", 0, 0, 0.5], ["Zn", "2h", 0.5, 0.5, 0.154], ["Ga", "4i", 0, 0.5, 0.325]], "relaxed_in": "r²SCAN", "before_relaxation": {"source": "a calculated one from the Alexandria database", "space_group": "P4/mmm", "cell": {"a": 4.425, "c": 7.902}, "sites": [["La", "1a", 0, 0, 0], ["Zn", "1b", 0, 0, 0.5], ["Zn", "2h", 0.5, 0.5, 0.1528], ["Ga", "4i", 0, 0.5, 0.3242]]}}, "notes_on_the_results": {"notes": ["The relaxed crystal is itself among the listed phases, one from Alexandria.", "No lower state came from starting with parallel spins."]}, "run_times": {"relaxation_and_ground_state": ["The learned potential PET-MAD, first guess at the structure, which DFT may not use (8 atoms): 14 s on 4 vCPUs (AMD EPYC).", "r²SCAN single point, 5 runs (8 atoms): from 7 s (192 k-points, light settings) to 13 s (576 k-points) on 4 vCPUs (AMD EPYC), summing to 45 s.", "r²SCAN relaxation (8 atoms, 294 k-points, 5 steps): 17 s on 4 vCPUs (AMD EPYC).", "r²SCAN single point with band energies (8 atoms, 294 k-points, bands at 160 k-points): 13 s on 4 vCPUs (AMD EPYC).", "Together these used 5.9 vCPU-minutes."]}}